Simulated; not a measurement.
{"formula": "Ba2GaAsTe5", "space_group": "Pnma", "property": "spin–orbit splittings at the band edges", "method": {"name": "r²SCAN with spin–orbit coupling", "program": "dft", "known_error": "In our tests on 11 semiconductors with no atom heavier than tellurium, r²SCAN's split-off energies were typically 5% under the measured ones (in Carrier and Wei, arXiv:cond-mat/0403409), while its gaps are usually too narrow, and its spin splittings have had only one test against measurement (Sakano et al., arXiv:1205.3005)."}, "notes": ["The bands, and so the gap, were made self-consistent with spin–orbit coupling, with no atom moved.", "The crystal has an inversion, which with time reversal keeps every level twofold, so no band's spins are split.", "Coordinates of k are in the reciprocal axes of the conventional cell.", "The remaining notes are on the crystal's structure and ground state.", "The gap in r²SCAN+rVV10 is typically 20 to 30% too narrow, by our tests.", "With spin–orbit coupling a gap in r²SCAN+rVV10 is usually too narrow, so it needn't be nearer the real one than the gap without."], "caution": "The crystal's structure or ground state is in some doubt; see the notes after the results.", "values": {"r²SCAN_gap_without_the_coupling_eV": 1.26, "r²SCAN_gap_with_the_coupling_eV": 1.1, "valence_top_at": "near k = (0, 0.5, 0.21)", "conduction_bottom_at": "zone-boundary point k = (0.5, 0, 0.5)", "valence_spin_splitting_meV": 0, "valence_spin_splitting_coefficient_α_eV_Å": 0, "conduction_spin_splitting_meV": 0, "conduction_spin_splitting_coefficient_α_eV_Å": 0}, "structure": {"cell": {"a": 13.58, "b": 9.47, "c": 9.775}, "sites": [["Ba", "8d", 0.1745, 0.0069, 0.1296], ["Ga", "4c", 0.4017, 0.25, 0.3394], ["As", "4c", 0.4629, 0.25, 0.992], ["Te", "4c", 0.0121, 0.25, 0.9453], ["Te", "4c", 0.2161, 0.25, 0.4017], ["Te", "4c", 0.2834, 0.25, 0.8928], ["Te", "8d", 0.0563, 0.5377, 0.6721]], "relaxed_in": "r²SCAN+rVV10", "starting_structure": "a guess, made by putting other elements into another crystal's structure, and relaxing or resizing it with learned potentials"}, "ground_state": {"method": "r²SCAN+rVV10", "program": "dft", "energy_above_hull_meV_per_atom": 0, "magnetic_order": "none"}, "notes_on_the_results": {"notes": ["Without the coupling, neither edge is a threefold level that lies clear of the other bands, so no split-off energy is given.", "The remaining notes are on the crystal's structure and ground state.", "The ground state's band edges weren't searched for again with spin–orbit coupling, so its gap with that may be too wide."]}, "run_times": {"this_property": ["r²SCAN single point (36 atoms, 8 k-points): 18 s on 4 vCPUs (AMD EPYC).", "r²SCAN single point (36 atoms, 36 k-points): 21 s on 16 vCPUs (Intel Xeon).", "r²SCAN single point with band energies, 5 runs (36 atoms, 8 k-points): from 23 s (bands at 25 k-points) to 62 s (bands at 54 k-points) on 16 vCPUs, summing to 3.1 min.", "r²SCAN+SOC single point with band energies (36 atoms, 8 k-points, with a search for the band edges over many further k-points): 60 s on 16 vCPUs (AMD EPYC).", "Together these used 72 vCPU-minutes."]}}